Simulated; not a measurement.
{"material": "amorphous SiO₂/largely crystalline HfO₂ with an oxide layer of 75% B and 25% P", "family": "dipole layers between amorphous silica and largely crystalline hafnia", "design": {"dopant": "P", "codopant": "B", "share": 75}, "added_cations_1e14_per_cm2": {"B": 5.44, "P": 1.81}, "method": "Learned potentials made this structure. NEP89 quenched the two films, and PET-MAD relaxed them, and then, with every mass set to 25 u, melted the middle of the stack at 5000 K, held it at 3200 K for 4.5 ps, cooled it to 1400 K in 9 ps and then to 100 K, and relaxed it. r²SCAN at 500 eV (PAW, Γ point, dipole correction) then relaxed it for up to 12 steps, towards 0.12 eV/Å. Atoms tagged 0 stayed where the potentials put them, and those tagged 2 moved as one body. The undoped stacks' and crystalline oxides' values were calculated beforehand in the DFT code, with the same PAW files. A threshold shift is the vacuum step of a blank, which is the same stack with a layer of HfO₂, less this stack's. In trials with P alone, no chain of bonds joined the silica to the hafnia in 3 of 16 cells. The shift of such a cell is that of two separate faces with the oxide between them, and not of a bonded gate stack.", "check_against_measurements": "This method missed its check: for six elements, differences between mean shifts were 0.32 V off, where 0.25 was allowed and predicting no change gives 0.44. That supports a large change's direction, and not its size. The other quantities are unchecked. No measured shift was compared for B. No measured shift was compared for P.", "limits": "There is no silicon channel, gate metal or fixed charge, and the layer was put at the interface by hand. The potentials have no explicit long-range electrostatics. PET-MAD's energies favour large dipoles more than r²SCAN's do, so it probably exaggerates differences between layers. The slab's free faces can set its gap. The melt's height is fixed by an assumed volume for each oxide, which the added thickness mostly repeats.", "note": "This is one small glass. Its step scatters from glass to glass by 0.6 to 1.2 V, depending on the layer, so only the mean of many is a prediction. A state's shares are as the DFT code divides it among the atoms, and another division would give other shares.", "zero_of_the_shifts": "The blank only adds HfO₂ to HfO₂, which should shift nothing, yet its vacuum step lies 0.26 ± 0.05 V from that of the stack with no layer, for an unknown cause. So the zero of these shifts is unsure by about that much, and those from the blank were mostly more negative than the measured ones.", "threshold_shift_of_all_cells_V": {"mean": -0.31, "standard_error": 0.099, "cells": 124, "mean_from_the_stack_with_no_layer": -0.061}, "r2SCAN": {"vacuum_step_hafnia_less_silica_eV": 0.366, "slab_gap_eV": 3.89, "highest_filled_state_shares": {"O": 0.95, "Si": 0.0, "Hf": 0.04, "B": 0.01, "P": 0.0}, "lowest_empty_state_shares": {"O": 0.72, "Si": 0.27, "Hf": 0.0, "B": 0.0, "P": 0.0}, "threshold_shift_V": -1.91, "largest_force_left_eV_per_angstrom": 0.669, "dopants": {"B": {"effective_coordination_number": 2.92, "oxygen_bond_angstrom": 1.365, "share_of_its_oxygens_on_Si": 0.33, "share_of_its_oxygens_on_Hf": 0.61}, "P": {"effective_coordination_number": 3.89, "oxygen_bond_angstrom": 1.537, "share_of_its_oxygens_on_Si": 0.25, "share_of_its_oxygens_on_Hf": 0.62}}, "Si_O_Si_bridges": 43, "oxygens_on_one_Si": 9, "O_O_bonds": 0}, "structure_from_the_learned_potentials": {"cell_angstrom": [10.5, 10.5, 29.0], "elements": "O Si Si Si O O O Si O O O O O O O Si O O Si Si O O Si O O Si O O Si O Si O Si O Si O O O Si O O O O O Si Si O O O Si O O O O Si O O Si O O O O O Si O Si O Si Si Si O O O O O Hf O Hf O O Hf Hf Hf Hf Hf O O O Hf O O O O Hf O Hf O O O O O O O O O O O O O Hf O Hf Hf O Hf Hf O O O O Hf Hf O O O Hf O O Hf O Hf Hf Hf O O O Hf O O O O Hf O O O O O O O O B O O P B P B O B O B B O O O O", "tags": "1110101001101010110001001000111010000111111011110110101010000101001110101111211111112121212222212212122212221221222111112111222111222211221221211111111111111111111111", "positions_angstrom": [[1.392, 9.014, 11.942], [6.558, 9.592, 10.378], [2.53, 8.458, 10.975], [6.634, 8.382, 7.419], [4.49, 0.511, 12.933], [3.826, 2.789, 8.734], [7.857, 10.002, 11.237], [9.465, 2.589, 8.186], [0.504, 2.255, 7.722], [8.159, 7.316, 12.867], [1.771, 7.777, 9.73], [0.215, 10.23, 7.68], [5.791, 8.462, 11.228], [9.564, 5.928, 5.999], [5.667, 0.487, 10.441], [0.152, 10.073, 6.044], [1.115, 2.946, 10.923], [7.489, 3.093, 10.731], [8.408, 1.641, 5.75], [4.251, 2.934, 7.194], [5.741, 6.997, 7.42], [3.43, 9.796, 10.698], [5.97, 5.375, 7.341], [7.142, 5.053, 6.278], [7.175, 5.626, 11.177], [5.689, 0.572, 6.012], [8.088, 7.968, 6.875], [10.138, 7.206, 8.309], [1.686, 1.498, 11.148], [1.176, 4.897, 12.547], [6.62, 4.384, 10.343], [8.391, 1.663, 7.384], [3.872, 3.343, 10.224], [6.766, 9.087, 8.861], [2.854, 0.858, 6.057], [1.548, 0.157, 5.385], [4.211, 0.313, 5.342], [1.267, 0.632, 9.885], [0.329, 6.993, 9.733], [9.572, 4.035, 11.98], [5.221, 3.785, 10.887], [9.691, 9.403, 12.899], [2.926, 4.589, 10.516], [4.683, 4.481, 6.894], [9.675, 7.802, 12.598], [4.897, 7.788, 12.408], [5.606, 6.502, 12.997], [9.524, 2.287, 9.743], [3.076, 2.492, 6.132], [8.978, 2.754, 11.189], [0.574, 5.395, 9.91], [6.43, 4.784, 8.777], [9.981, 7.439, 11.042], [9.149, 4.119, 7.79], [7.144, 6.051, 12.764], [2.651, 0.53, 7.668], [3.488, 7.389, 11.706], [9.586, 7.378, 6.776], [9.504, 0.503, 5.351], [8.792, 3.213, 5.351], [6.974, 1.133, 5.161], [3.395, 1.871, 11.031], [6.045, 9.573, 6.506], [4.347, 0.456, 11.34], [5.433, 1.809, 7.048], [8.686, 4.574, 6.296], [9.237, 1.489, 12.153], [8.634, 0.052, 12.545], [1.392, 4.55, 10.99], [1.196, 0.878, 8.301], [7.896, 0.306, 13.981], [10.424, 8.464, 5.879], [8.135, 7.852, 20.205], [5.599, 3.622, 17.83], [1.684, 2.56, 20.174], [1.248, 6.43, 18.09], [10.13, 1.278, 22.024], [3.304, 4.254, 19.78], [3.026, 6.076, 19.008], [7.852, 4.931, 19.439], [6.433, 3.26, 19.622], [9.54, 3.716, 19.042], [10.152, 8.858, 19.696], [7.064, 9.926, 19.864], [6.63, 5.057, 23.412], [10.135, 7.533, 18.279], [4.881, 9.009, 23.777], [8.926, 3.962, 17.218], [4.882, 7.641, 22.306], [6.165, 6.773, 17.664], [3.126, 3.807, 21.827], [6.63, 6.525, 22.018], [10.133, 3.806, 21.83], [10.13, 5.056, 23.415], [3.128, 1.278, 22.021], [8.67, 4.502, 15.365], [4.877, 3.76, 23.777], [1.383, 9.006, 23.778], [9.184, 6.53, 15.589], [10.129, 6.526, 22.022], [4.674, 2.615, 20.29], [1.382, 3.759, 23.789], [1.379, 0.948, 23.839], [8.38, 0.952, 23.838], [6.208, 0.983, 18.939], [8.376, 6.204, 23.836], [6.637, 3.804, 21.829], [4.881, 0.95, 23.831], [4.954, 7.966, 20.136], [4.88, 2.391, 22.306], [6.637, 9.054, 21.823], [1.98, 1.321, 18.716], [1.379, 7.64, 22.304], [1.379, 6.202, 23.836], [8.381, 7.643, 22.304], [5.351, 0.174, 17.206], [5.222, 5.069, 20.021], [1.114, 6.187, 15.99], [0.718, 4.752, 19.004], [1.403, 7.677, 20.2], [10.13, 10.303, 23.41], [2.329, 9.464, 16.082], [1.325, 10.114, 19.52], [4.677, 8.782, 13.649], [3.132, 6.526, 22.022], [6.632, 10.306, 23.408], [10.132, 9.055, 21.822], [6.609, 9.044, 18.147], [6.578, 6.469, 19.572], [8.306, 2.5, 20.149], [1.379, 2.393, 22.313], [8.382, 2.395, 22.311], [3.129, 10.302, 23.408], [8.385, 3.76, 23.788], [7.176, 0.48, 16.273], [2.374, 8.193, 17.632], [3.129, 5.055, 23.413], [6.634, 1.277, 22.019], [9.604, 0.929, 15.828], [4.882, 6.203, 23.839], [8.383, 9.009, 23.78], [3.081, 8.62, 19.505], [3.129, 9.054, 21.822], [3.578, 10.43, 18.36], [7.441, 4.952, 13.854], [8.872, 10.35, 19.495], [4.036, 10.401, 15.244], [0.021, 1.936, 17.955], [7.9, 2.575, 15.004], [0.173, 7.117, 13.714], [4.382, 10.074, 13.986], [4.908, 8.646, 16.695], [10.264, 4.1, 14.288], [8.114, 1.13, 15.318], [5.865, 8.064, 17.439], [0.075, 7.116, 15.324], [0.046, 1.181, 16.823], [3.243, 3.065, 18.063], [4.52, 2.904, 17.442], [1.505, 0.808, 12.56], [10.491, 4.331, 13.003], [1.551, 9.95, 12.939], [1.941, 9.598, 14.128], [1.302, 0.574, 16.69], [0.379, 8.535, 15.774], [4.619, 1.902, 16.566]]}, "structure_after_r2SCAN": {"cell_angstrom": [10.5, 10.5, 29.0], "elements": "O Si Si Si O O O Si O O O O O O O Si O O Si Si O O Si O O Si O O Si O Si O Si O Si O O O Si O O O O O Si Si O O O Si O O O O Si O O Si O O O O O Si O Si O Si Si Si O O O O O Hf O Hf O O Hf Hf Hf Hf Hf O O O Hf O O O O Hf O Hf O O O O O O O O O O O O O Hf O Hf Hf O Hf Hf O O O O Hf Hf O O O Hf O O Hf O Hf Hf Hf O O O Hf O O O O Hf O O O O O O O O B O O P B P B O B O B B O O O O", "tags": "1110101001101010110001001000111010000111111011110110101010000101001110101111211111112121212222212212122212221221222111112111222111222211221221211111111111111111111111", "positions_angstrom": [[1.272, 8.974, 12.076], [6.419, 9.608, 10.351], [2.365, 8.47, 11.042], [6.634, 8.382, 7.419], [4.513, 0.516, 12.795], [3.826, 2.789, 8.734], [7.623, 10.142, 11.268], [9.465, 2.589, 8.186], [0.504, 2.255, 7.722], [7.857, 7.43, 12.781], [1.595, 7.834, 9.793], [0.215, 10.23, 7.68], [5.631, 8.456, 11.16], [9.564, 5.928, 5.999], [5.459, 0.448, 10.232], [0.152, 10.073, 6.044], [0.972, 2.95, 11.003], [7.369, 3.058, 10.736], [8.408, 1.641, 5.75], [4.251, 2.934, 7.194], [5.741, 6.997, 7.42], [3.24, 9.802, 10.703], [5.97, 5.375, 7.341], [7.142, 5.053, 6.278], [7.078, 5.6, 11.202], [5.689, 0.572, 6.012], [8.088, 7.968, 6.875], [10.138, 7.206, 8.309], [1.56, 1.507, 11.184], [1.05, 4.888, 12.628], [6.535, 4.374, 10.353], [8.391, 1.663, 7.384], [3.758, 3.358, 10.223], [6.766, 9.087, 8.861], [2.854, 0.858, 6.057], [1.548, 0.157, 5.385], [4.211, 0.313, 5.342], [1.176, 0.675, 9.881], [0.182, 7.035, 9.795], [9.432, 4.092, 11.987], [5.095, 3.846, 10.867], [9.434, 9.49, 12.916], [2.758, 4.563, 10.485], [4.683, 4.481, 6.894], [9.378, 7.898, 12.552], [4.742, 7.762, 12.354], [5.419, 6.464, 12.954], [9.445, 2.345, 9.744], [3.076, 2.492, 6.132], [8.879, 2.795, 11.2], [0.422, 5.449, 10.034], [6.43, 4.784, 8.777], [9.74, 7.572, 10.991], [9.149, 4.119, 7.79], [6.986, 6.052, 12.793], [2.651, 0.53, 7.668], [3.351, 7.35, 11.628], [9.586, 7.378, 6.776], [9.504, 0.503, 5.351], [8.792, 3.213, 5.351], [6.974, 1.133, 5.161], [3.272, 1.882, 10.999], [6.045, 9.573, 6.506], [4.22, 0.449, 11.239], [5.433, 1.809, 7.048], [8.686, 4.574, 6.296], [9.137, 1.534, 12.158], [8.4, 0.168, 12.59], [1.253, 4.554, 11.069], [1.196, 0.878, 8.301], [7.508, 0.558, 13.908], [10.424, 8.464, 5.879], [7.2, 7.705, 20.036], [4.8, 3.542, 17.751], [0.41, 2.41, 20.017], [0.292, 6.367, 18.104], [9.242, 1.143, 21.869], [2.454, 4.47, 19.751], [2.281, 6.317, 18.869], [7.083, 4.738, 19.252], [5.65, 3.089, 19.516], [9.17, 3.479, 19.273], [9.392, 8.932, 19.55], [6.113, 9.655, 19.706], [5.742, 4.922, 23.258], [9.257, 7.562, 18.166], [3.993, 8.874, 23.622], [9.07, 4.428, 17.419], [3.994, 7.506, 22.152], [5.294, 6.682, 17.489], [2.238, 3.672, 21.672], [5.742, 6.39, 21.863], [9.245, 3.672, 21.675], [9.242, 4.921, 23.26], [2.24, 1.143, 21.866], [8.537, 4.618, 15.52], [3.989, 3.625, 23.622], [0.495, 8.871, 23.624], [8.666, 6.698, 15.457], [9.241, 6.391, 21.867], [3.795, 2.476, 20.117], [0.494, 3.624, 23.634], [0.491, 0.814, 23.684], [7.492, 0.817, 23.683], [5.47, 0.909, 18.848], [7.488, 6.069, 23.681], [5.749, 3.67, 21.674], [3.993, 0.815, 23.676], [4.204, 7.946, 19.993], [3.992, 2.256, 22.151], [5.749, 8.919, 21.669], [1.349, 1.284, 18.643], [0.491, 7.506, 22.149], [0.491, 6.067, 23.682], [7.493, 7.508, 22.15], [4.696, 0.254, 17.068], [4.375, 5.029, 19.914], [0.518, 6.216, 15.958], [0.279, 4.864, 19.453], [0.497, 7.621, 20.088], [9.242, 10.168, 23.255], [1.949, 9.338, 16.229], [0.558, 10.129, 19.382], [4.45, 8.789, 13.537], [2.244, 6.392, 21.867], [5.744, 10.171, 23.254], [9.244, 8.92, 21.668], [5.653, 8.979, 17.864], [5.853, 6.257, 19.365], [7.589, 2.41, 20.021], [0.491, 2.258, 22.158], [7.494, 2.26, 22.156], [2.241, 10.167, 23.254], [7.497, 3.626, 23.633], [6.61, 0.622, 16.221], [1.324, 8.173, 17.636], [2.241, 4.92, 23.258], [5.746, 1.142, 21.864], [9.121, 0.742, 15.765], [3.994, 6.068, 23.684], [7.495, 8.874, 23.625], [2.292, 8.421, 19.406], [2.241, 8.919, 21.667], [2.879, 10.234, 18.176], [7.356, 4.979, 13.888], [7.911, 10.196, 19.434], [4.076, 10.515, 15.1], [-0.624, 1.901, 17.816], [7.654, 2.712, 15.302], [-0.187, 7.103, 13.633], [4.339, 10.108, 13.877], [3.835, 8.435, 16.555], [10.029, 4.142, 14.32], [7.674, 1.208, 15.357], [4.895, 7.94, 17.259], [-0.406, 7.212, 15.24], [-0.457, 1.094, 16.74], [2.365, 3.341, 18.053], [3.608, 2.97, 17.488], [1.394, 0.791, 12.568], [10.323, 4.374, 13.051], [1.428, 9.955, 13.04], [1.763, 9.688, 14.253], [0.813, 0.555, 16.679], [-0.099, 8.631, 15.605], [3.529, 1.843, 16.755]]}, "run_times": ["melt and quench of 2 cells with the learned potential PET-MAD, 64 runs (166 atoms): 1,981 to 5,864 s each on 4 vCPUs (AMD EPYC, Intel Xeon).", "r²SCAN relaxation, 127 runs (166 atoms): 99 to 917 s each on 16 vCPUs (AMD EPYC, Intel Xeon).", "HSE06 single point, 4 runs (166 atoms): 399 to 1,049 s each on 16 vCPUs (AMD EPYC, Intel Xeon)."]}